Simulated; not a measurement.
{"formula": "C12H16Cl2CuN8", "space_group": "C2/c", "property": "electric field gradients and quadrupole couplings", "method": {"name": "r²SCAN+rVV10", "program": "dft", "known_error": "In our tests on 74 crystals, none a known magnet or with a U, 83 quadrupole couplings lay typically 10% from the measured ones, but small ones can be far off, and in four salts with nearly degenerate d orbitals Fe's Mössbauer splittings were mostly 1.6 to 3 times too large."}, "notes": ["The gradients are for atoms at rest. Vzz is the tensor's principal value of largest size. A coupling is the size of eQVzz/h, for the isotope's tabulated quadrupole moment Q (Stone, IAEA, INDC(NDS)-0833, 2021). A site's number counts its element's sites in the structure's order.", "The gradients are those of the magnetic state, whose order, uneven filling of the orbitals or slight distortion can give a site a gradient or an asymmetry that the structure's symmetry forbids. Where it makes a site's atoms differ, the largest is given. An NQR line leaves out the hyperfine field of that order, which would split it.", "Our tests had no ²H, and no ¹⁴N in a molecule. Where water or a CH₃, NH₃ or NH₄ group turns, a measured coupling is an average, and can be far smaller.", "The remaining notes are on the crystal's structure and ground state.", "Without a U, the gap in r²SCAN+rVV10 of a compound with moments on an open d shell can be several times too narrow.", "r²SCAN+rVV10 can choose the wrong magnetic order, or give one to a crystal that really has none."], "caution": "Some of these results are doubtful; see the notes after them.", "structure": {"cell": {"a": 13.694, "b": 9.431, "c": 13.807, "beta": 118.3}, "sites": [["Cu", "4c", 0.25, 0.25, 0], ["C", "8f", 0.0322, 0.0076, 0.1395], ["C", "8f", 0.0209, 0.124, 0.8838], ["C", "8f", 0.0524, 0.1064, 0.4029], ["C", "8f", 0.1809, 0.3131, 0.1749], ["C", "8f", 0.2116, 0.2785, 0.2843], ["C", "8f", 0.2042, 0.3202, 0.6857], ["N", "8f", 0.1303, 0.1067, 0.9364], ["N", "8f", 0.1484, 0.0336, 0.4477], ["N", "8f", 0.1882, 0.34, 0.7737], ["N", "8f", 0.2428, 0.2408, 0.1411], ["H", "8f", -0.0118, 0.23, 0.8668], ["H", "8f", 0.0515, 0.221, 0.4041], ["H", "8f", 0.1201, 0.0272, 0.1814], ["H", "8f", 0.1169, 0.3835, 0.1187], ["H", "8f", 0.1752, 0.32, 0.3326], ["H", "8f", 0.1338, 0.4041, 0.7846], ["H", "8f", 0.155, 0.3767, 0.6096], ["H", "8f", 0.2294, 0.065, 0.4888], ["Cl", "8f", 0.0946, 0.4855, 0.9182]], "relaxed_in": "r²SCAN+rVV10", "starting_structure": "a measured one from the Crystallography Open Database"}, "values": {"sites": {"Cu": {"Vzz_1e21_V_per_m2": -8.0, "asymmetry": 0.05, "Vzz_axis": "at 90° to its shortest bond (to N)", "isotope": "63Cu", "quadrupole_coupling_size_MHz": 42.6, "highest_NQR_line_MHz": 21.3}, "C1": {"Vzz_1e21_V_per_m2": 1.43, "asymmetry": 0.44}, "C2": {"Vzz_1e21_V_per_m2": -2.37, "asymmetry": 0.6}, "C3": {"Vzz_1e21_V_per_m2": -2.64, "asymmetry": 0.08}, "C4": {"Vzz_1e21_V_per_m2": -2.38, "asymmetry": 0.59}, "C5": {"Vzz_1e21_V_per_m2": 1.52, "asymmetry": 0.47}, "C6": {"Vzz_1e21_V_per_m2": -2.67, "asymmetry": 0.11}, "N1": {"Vzz_1e21_V_per_m2": 7.3, "asymmetry": 0.42, "isotope": "14N", "quadrupole_coupling_size_MHz": 3.61, "highest_NQR_line_MHz": 3.09}, "N2": {"Vzz_1e21_V_per_m2": -6.32, "asymmetry": 0.92, "isotope": "14N", "quadrupole_coupling_size_MHz": 3.12, "highest_NQR_line_MHz": 3.06}, "N3": {"Vzz_1e21_V_per_m2": -6.08, "asymmetry": 0.99, "isotope": "14N", "quadrupole_coupling_size_MHz": 3.0, "highest_NQR_line_MHz": 3.0}, "N4": {"Vzz_1e21_V_per_m2": 7.25, "asymmetry": 0.5, "isotope": "14N", "quadrupole_coupling_size_MHz": 3.58, "highest_NQR_line_MHz": 3.14}, "H1": {"Vzz_1e21_V_per_m2": 2.96, "asymmetry": 0.06, "isotope": "2H", "quadrupole_coupling_size_MHz": 0.205, "highest_NQR_line_MHz": 0.157}, "H2": {"Vzz_1e21_V_per_m2": 2.81, "asymmetry": 0.09, "isotope": "2H", "quadrupole_coupling_size_MHz": 0.195, "highest_NQR_line_MHz": 0.15}, "H3": {"Vzz_1e21_V_per_m2": 3.05, "asymmetry": 0.07, "isotope": "2H", "quadrupole_coupling_size_MHz": 0.21, "highest_NQR_line_MHz": 0.161}, "H4": {"Vzz_1e21_V_per_m2": 2.82, "asymmetry": 0.05, "isotope": "2H", "quadrupole_coupling_size_MHz": 0.195, "highest_NQR_line_MHz": 0.149}, "H5": {"Vzz_1e21_V_per_m2": 2.9, "asymmetry": 0.07, "isotope": "2H", "quadrupole_coupling_size_MHz": 0.2, "highest_NQR_line_MHz": 0.154}, "H6": {"Vzz_1e21_V_per_m2": 3.04, "asymmetry": 0.15, "isotope": "2H", "quadrupole_coupling_size_MHz": 0.21, "highest_NQR_line_MHz": 0.165}, "H7": {"Vzz_1e21_V_per_m2": 2.76, "asymmetry": 0.08, "isotope": "2H", "quadrupole_coupling_size_MHz": 0.191, "highest_NQR_line_MHz": 0.147}, "H8": {"Vzz_1e21_V_per_m2": 3.13, "asymmetry": 0.16, "isotope": "2H", "quadrupole_coupling_size_MHz": 0.216, "highest_NQR_line_MHz": 0.171}, "Cl": {"Vzz_1e21_V_per_m2": -1.8, "asymmetry": 0.33, "isotope": "35Cl", "quadrupole_coupling_size_MHz": 3.55, "highest_NQR_line_MHz": 1.8}}}, "ground_state": {"method": "r²SCAN+rVV10", "program": "dft", "energy_above_hull_meV_per_atom": 251, "magnetic_order": "ferromagnetic", "kind_of_order_is_decided_in_this_method": false}, "notes_on_the_results": {"notes": ["Among the atoms of Cu, Vzz lies along 2 different directions.", "By Löwdin's projections, Cu's d orbitals hold 9.31 electrons, and dxy + dx²−y² − (dxz + dyz)/2 − dz² is −0.60, with z along the axis of Vzz. These counts move charge from anions to cations, so they compare only between sites with like neighbours, and to about 0.03 electron. A positive imbalance makes Vzz more positive, but uneven p orbitals, which aren't counted, often outweigh it.", "Where the asymmetry is near 1, Vzz's sign and axis say little.", "The remaining notes are on the crystal's structure and ground state.", "The crystal's relaxation moved far from the starting structure.", "Its cell's c ends 6% shorter than in the measured structure from which it began. The calculation leaves out thermal and zero-point expansion.", "The magnetic order is undecided, since the lowest states are too close to rank with confidence. The spins lie 7.1 Å or more apart and hardly couple, so they would be paramagnetic at all but the lowest temperatures."]}, "run_times": {"this_property": ["r²SCAN+rVV10 single point with electric field gradients (78 atoms, 63 k-points, spin-polarised): 2.1 min on 16 vCPUs (Intel Xeon).", "r²SCAN+rVV10 single point (78 atoms, 63 k-points, spin-polarised): 2.6 min on 16 vCPUs (Intel Xeon).", "Together these used 76 vCPU-minutes."]}}